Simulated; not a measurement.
{"formula": "Sr13Al6Ge8O", "space_group": "C2/m", "property": "relaxed structure and formation energy", "method": {"name": "r²SCAN", "program": "dft", "known_error": "On alloys and other crystals with few anions or none in our tests, it missed measured formation enthalpies by 0.05 eV per atom and volumes by 1.5% on average. Its competing phases and elements may have used any of our builds. Put on one zero, their energies agreed within 0.13 meV per atom in nine of ten, but about one magnetic run in fifty ended in another state."}, "notes": ["A learned potential took the relaxation's first steps, and DFT finished it. No distortion of lower symmetry was looked for, except any that an order of spins or orbitals brings, so the crystal may be unstable against one.", "The hull is built from a list of measured and predicted phases of these elements, in the same method. Most of those were relaxed by a learned potential and then loosely by DFT, which in a few left the potential's cell as it was.", "The states at the Fermi level are averaged over about 0.1 eV.", "A label such as Sr1 counts that element's sites, in the structure's order.", "The formation energy is relative to fcc Sr (ferromagnetic in r²SCAN, unlike the real metal; the moments lower that metal by about 8 meV per Sr atom), fcc Al, diamond Ge and O₂ molecules.", "Our list of phases has no other structure of this formula, so none was compared."], "structure": {"cell": {"a": 22.933, "b": 4.846, "c": 17.627, "beta": 125.3}, "sites": [["Sr", "2a", 0, 0, 0], ["Sr", "4i", 0.3059, 0, 0.3524], ["Sr", "4i", 0.3062, 0, 0.1088], ["Sr", "4i", 0.3157, 0, 0.6096], ["Sr", "4i", 0.3476, 0, 0.8845], ["Sr", "4i", 0.4974, 0, 0.1397], ["Sr", "4i", 0.4984, 0, 0.3793], ["Al", "4i", 0.0654, 0, 0.3081], ["Al", "4i", 0.0687, 0, 0.5519], ["Al", "4i", 0.0722, 0, 0.7952], ["Ge", "4i", 0.1308, 0, 0.2328], ["Ge", "4i", 0.1332, 0, 0.9671], ["Ge", "4i", 0.14, 0, 0.4841], ["Ge", "4i", 0.1459, 0, 0.7297], ["O", "2b", 0, 0.5, 0]], "relaxed_in": "r²SCAN", "before_relaxation": {"source": "a guess, made by putting other elements into another crystal's structure, and relaxing or resizing it with learned potentials", "space_group": "C2/m", "cell": {"a": 22.903, "b": 4.86, "c": 17.614, "beta": 125.26}, "sites": [["Sr", "2a", 0, 0, 0], ["Sr", "4i", 0.3064, 0, 0.3526], ["Sr", "4i", 0.3069, 0, 0.1085], ["Sr", "4i", 0.316, 0, 0.6116], ["Sr", "4i", 0.3478, 0, 0.8848], ["Sr", "4i", 0.4973, 0, 0.1396], ["Sr", "4i", 0.4988, 0, 0.3797], ["Al", "4i", 0.0655, 0, 0.3086], ["Al", "4i", 0.069, 0, 0.552], ["Al", "4i", 0.0716, 0, 0.794], ["Ge", "4i", 0.1305, 0, 0.2321], ["Ge", "4i", 0.1333, 0, 0.9666], ["Ge", "4i", 0.1406, 0, 0.4846], ["Ge", "4i", 0.1457, 0, 0.7292], ["O", "2b", 0, 0.5, 0]]}}, "values": {"formation_energy_eV_per_atom": -0.793, "energy_above_hull_meV_per_atom": 0, "cohesive_energy_eV_per_atom": 3.61, "band_gap_eV": 0.0, "states_at_fermi_level_per_eV_per_atom": 0.23, "unenhanced_sommerfeld_coefficient_mJ_per_K2_per_mol_of_atoms": 0.53, "density_g_per_cm3": 3.94, "volume_Å3_per_atom": 28.55, "magnetic_order": "none", "dimensions_of_bonding": 3, "is_polar": false, "nearest_neighbours_Å": {"Sr–O": 2.42, "Al–Ge": 2.5, "Sr–Ge": 3.24, "Sr–Al": 3.29}, "neighbours": {"Sr1": "2 O at 2.42 Å (180° apart) and 4 Ge (2 at 3.41 and 2 at 3.42 Å)", "Sr2": "5 Ge (1 at 3.28, 2 at 3.32 and 2 at 3.40 Å), 2 Al at 3.37 Å and 8 Sr at 4.03 to 4.41 Å", "Sr3": "5 Ge (1 at 3.24, 2 at 3.40 and 2 at 3.42 Å), 2 Al at 3.32 Å and 3 Sr (2 at 3.97 and 1 at 4.09 Å)", "Sr4": "5 Ge (1 at 3.29, 2 at 3.34 and 2 at 3.40 Å), 2 Al at 3.29 Å and 6 Sr at 4.00 to 4.15 Å", "Sr5": "1 O at 2.85 Å, 5 Ge (4 at 3.40 and 1 at 3.78 Å) and 4 Sr (2 at 3.74, 1 at 3.77 and 1 at 3.82 Å)", "Sr6": "1 O at 2.50 Å, 4 Al (2 at 3.43 and 2 at 3.44 Å), 4 Ge (2 at 3.45 and 2 at 3.48 Å) and 7 Sr at 3.48 to 4.21 Å", "Sr7": "8 Al (2 at 3.45, 4 at 3.47 and 2 at 3.49 Å), 4 Ge (2 at 3.59 and 2 at 3.63 Å) and 6 Sr at 4.15 to 4.24 Å", "Al1, Al2 and Al3": "2 Ge at 2.50 to 2.56 Å, 1 Al at 2.57 Å and 6 Sr at 3.29 to 3.49 Å", "Ge1 and Ge2": "1 Al at 2.50 to 2.51 Å and 8 Sr at 3.24 to 3.48 Å", "Ge3 and Ge4": "2 Al at 2.52 to 2.56 Å (113 to 115° apart) and 7 Sr at 3.29 to 3.78 Å", "O": "6 Sr (2 at 2.42, 2 at 2.50 and 2 at 2.85 Å) [OSr₆ octahedron, uneven bonds]"}, "lowest_mixture_of_other_formulas": [{"formula": "Sr3Al2Ge2", "space_group": "Immm", "share_of_atoms": 0.75, "formation_energy_eV_per_atom": -0.602, "structure_is_from": "the Materials Project"}, {"formula": "Sr3GeO", "space_group": "Pnma", "share_of_atoms": 0.179, "formation_energy_eV_per_atom": -1.597, "structure_is_from": "the Materials Project"}, {"formula": "SrGe", "space_group": "Cmcm", "share_of_atoms": 0.071, "formation_energy_eV_per_atom": -0.721, "structure_is_from": "the Materials Project"}], "energy_above_that_mixture_meV_per_atom": -5}, "notes_on_the_results": {"notes": ["The relaxed crystal is itself among the listed phases, one built by analogy with a form of Sr₁₃Al₆Si₈O.", "No moments survive from a start with parallel spins."]}, "run_times": {"relaxation_and_ground_state": ["The learned potential PET-MAD, first guess at the structure, which DFT may not use (28 atoms): 12 s on 4 vCPUs (Intel Xeon).", "r²SCAN single point, 4 runs (28 atoms): from 11 s (48 k-points, light settings) to 26 s (120 k-points) on 16 vCPUs (AMD EPYC), summing to 78 s.", "r²SCAN relaxation (28 atoms, 54 k-points, 5 steps): 46 s on 16 vCPUs (AMD EPYC).", "r²SCAN single point with band energies (28 atoms, 81 k-points, bands at 114 k-points): 58 s on 16 vCPUs (AMD EPYC).", "Together these used 49 vCPU-minutes."]}}